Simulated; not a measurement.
{"formula": "Sm3Ir2Si2", "space_group": "Cmcm", "property": "electric field gradients and quadrupole couplings", "method": {"name": "r²SCAN", "program": "our DFT code", "known_error": "These runs use's own PAW data, which differ from the ground state's."}, "notes": ["The gradients are for atoms at rest. Vzz is the tensor's principal value of largest size. A coupling is the size of eQVzz/h, for the isotope's tabulated quadrupole moment Q (Stone, IAEA, INDC(NDS)-0833, 2021). A site's number counts its element's sites in the structure's order.", "Spin–orbit coupling is left out, which can move the gradients at and beside Ir. In our tests it moved some heavy elements' by next to nothing, and Bi's in Bi₂Se₃ by over half.", "In our tests on five metals of lanthanides with 4f in the core, each relaxed in both codes, our DFT code's and VASP's gradients at atoms other than the lanthanide and Pt differed by up to a quarter, and small ones and their asymmetries by more.", "Any hyperfine field from the 4f moments of Sm is left out.", "The remaining notes are on the crystal's structure and ground state.", "Sm is calculated as trivalent, with its 4f electrons held in the core, so their moment and levels are left out. Its PAW file is pslibrary's, regenerated with an added f projector that was set by agreement with VASP.", "The ground state's values with spin–orbit coupling are our DFT code's without it, plus the changes that VASP finds in r²SCAN, since our DFT code can't add it with our PAW files that hold 4f electrons in the core."], "caution": "Some of these results are doubtful; see the notes after them.", "values": {"sites": {"Sm1": {"Vzz_1e21_V_per_m2": null}, "Sm2": {"Vzz_1e21_V_per_m2": null}, "Ir1": {"Vzz_1e21_V_per_m2": 19.2, "asymmetry": 0.49, "Vzz_axis": "at 85° to its shortest bond (to Si)", "isotope": "191Ir", "quadrupole_coupling_size_MHz": 378, "highest_NQR_line_MHz": 197}, "Ir2": {"Vzz_1e21_V_per_m2": 40.7, "asymmetry": 0.17, "Vzz_axis": "along a", "isotope": "191Ir", "quadrupole_coupling_size_MHz": 803, "highest_NQR_line_MHz": 403}, "Si": {"Vzz_1e21_V_per_m2": -2.9, "asymmetry": 0.43}}}, "structure": {"cell": {"a": 4.12, "b": 10.602, "c": 13.329}, "sites": [["Sm", "4c", 0, 0.02, 0.25], ["Sm", "8f", 0, 0.271, 0.6044], ["Ir", "4a", 0, 0, 0], ["Ir", "4c", 0, 0.3187, 0.25], ["Si", "8f", 0, 0.4408, 0.0879]], "relaxed_in": "r²SCAN", "starting_structure": "a measured one from the Crystallography Open Database"}, "ground_state": {"method": "r²SCAN", "program": "our DFT code", "energy_above_hull_meV_per_atom": 0, "magnetic_order_without_4f_moments": "none"}, "notes_on_the_results": {"notes": ["In 10²¹ V/m², Vzz comes out as +5.98 (asymmetry 0.77) at Sm1 and +14.2 (asymmetry 0.02) at Sm2. That isn't given as a value, since the 4f electrons are frozen as a round shell, which leaves out their own gradient.", "By Löwdin's projections in our DFT code, Ir1's d orbitals hold 8.04 electrons, and dxy + dx²−y² − (dxz + dyz)/2 − dz² is −0.14, with z along the axis of Vzz; Ir2's d orbitals hold 8.10 electrons, and dxy + dx²−y² − (dxz + dyz)/2 − dz² is −0.10, with z along the axis of Vzz. These counts move charge from anions to cations, so they compare only between sites with like neighbours, and to about 0.03 electron. A positive imbalance makes Vzz more positive, but uneven p orbitals, which aren't counted, often outweigh it.", "The gradient at Ir1 and Ir2 is less sure than the known error says.", "At Si, a coarser mesh of k-points may change the gradient by up to a quarter, or by 0.04 × 10²¹ V/m² where it is small."]}, "run_times": {"this_property": ["Our DFT code, r²SCAN single point with electric field gradients (14 atoms, 648 k-points): 1.8 min on 4 vCPUs (Intel Xeon).", "Our DFT code, r²SCAN single point with electric field gradients on a coarser k-mesh as a check (14 atoms, 324 k-points): 25 s on 4 vCPUs (Intel Xeon).", "Our DFT code, r²SCAN single point (14 atoms, 324 k-points): 17 s on 16 vCPUs (AMD EPYC).", "Together these used 14 vCPU-minutes."]}}